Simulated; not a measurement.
{"formula": "Nb2O5", "space_group": "P1", "property": "self-trapping of a carrier as a small polaron", "of": {"carrier": "electron"}, "method": {"name": "r²SCAN supercell at one k-point, searched from several distortions in PBEsol, with the carrier's self-interaction avoided by taking its energy from an orbital of the distorted, neutral cell and its forces from a run with a twentieth of it", "program": "VASP 6.6.1, with our DFT code for the permittivities", "known_error": "In 34 cases in oxides and halides, of which only three were free holes, it agreed with measurement on whether a carrier traps itself."}, "notes": ["Only a few of the crystal's bonds and sites were distorted, so a trap elsewhere isn't ruled out.", "The remaining notes are on the crystal's structure and ground state.", "The gap in r²SCAN is typically 20 to 30% too narrow, by our tests."], "caution": "Some of these results are doubtful; see the notes after them.", "structure": {"cell": {"a": 3.809, "b": 14.487, "c": 15.202, "alpha": 104.89, "beta": 97.24, "gamma": 97.51}, "sites": [["Nb", "1a", 0, 0, 0], ["Nb", "1a", 0.008, 0.8072, 0.262], ["Nb", "1a", 0.0754, 0.6235, 0.5349], ["Nb", "1a", 0.1689, 0.0757, 0.2613], ["Nb", "1a", 0.2097, 0.8895, 0.5351], ["Nb", "1a", 0.3432, 0.1587, 0.5313], ["Nb", "1a", 0.423, 0.1159, 0.7341], ["Nb", "1a", 0.5553, 0.3851, 0.7303], ["Nb", "1a", 0.6019, 0.1988, 0.0042], ["Nb", "1a", 0.688, 0.651, 0.7304], ["Nb", "1a", 0.7101, 0.4674, 0.0036], ["Nb", "1a", 0.768, 0.2745, 0.2655], ["Nb", "1a", 0.8255, 0.9214, 0.733], ["Nb", "1a", 0.8357, 0.7285, -0.0005], ["Nb", "1a", 0.928, 0.5461, 0.266], ["Nb", "1a", 0.9405, 0.3532, 0.5325], ["O", "1a", 0.0117, 0.481, 0.5476], ["O", "1a", 0.0267, 0.3696, 0.6881], ["O", "1a", 0.0755, 0.1592, 0.9925], ["O", "1a", 0.0913, 0.0523, 0.1314], ["O", "1a", 0.1092, 0.9524, 0.2643], ["O", "1a", 0.1387, 0.871, 0.4155], ["O", "1a", 0.1511, 0.7612, 0.5462], ["O", "1a", 0.1703, 0.6519, 0.6942], ["O", "1a", 0.2131, 0.4517, 0.9858], ["O", "1a", 0.2555, 0.2392, 0.2746], ["O", "1a", 0.2619, 0.1178, 0.4089], ["O", "1a", 0.3082, 0.0476, 0.5731], ["O", "1a", 0.3274, 0.9517, 0.7067], ["O", "1a", 0.3563, 0.7397, 0.9881], ["O", "1a", 0.4061, 0.5345, 0.2771], ["O", "1a", 0.4386, 0.3228, 0.5587], ["O", "1a", 0.4579, 0.227, 0.6925], ["O", "1a", 0.5049, 0.1567, 0.8565], ["O", "1a", 0.5127, 0.0353, 0.9908], ["O", "1a", 0.5456, 0.8228, 0.2799], ["O", "1a", 0.5936, 0.6226, 0.571], ["O", "1a", 0.614, 0.5133, 0.7192], ["O", "1a", 0.6228, 0.4037, 0.85], ["O", "1a", 0.6622, 0.3221, 1.0011], ["O", "1a", 0.677, 0.2222, 0.134], ["O", "1a", 0.6936, 0.1153, 0.273], ["O", "1a", 0.7388, 0.905, 0.5773], ["O", "1a", 0.7534, 0.7935, 0.7177], ["O", "1a", 0.7692, 0.695, 0.8523], ["O", "1a", 0.7851, 0.5934, 0.9846], ["O", "1a", 0.8139, 0.5069, 0.1333], ["O", "1a", 0.8325, 0.3995, 0.2702], ["O", "1a", 0.8555, 0.3051, 0.4093], ["O", "1a", 0.869, 0.1975, 0.5442], ["O", "1a", 0.8972, 0.0771, 0.7213], ["O", "1a", 0.9118, 0.9694, 0.8561], ["O", "1a", 0.9329, 0.8749, 0.9952], ["O", "1a", 0.9397, 0.7677, 0.1322], ["O", "1a", 0.9814, 0.6812, 0.2809], ["O", "1a", 0.9927, 0.5796, 0.4129]], "relaxed_in": "r²SCAN", "starting_structure": "a calculated one from the Materials Project"}, "values": {"trapping_energy_eV": 0.0}, "ground_state": {"method": "r²SCAN", "program": "our DFT code", "energy_above_hull_meV_per_atom": 0, "magnetic_order": "none"}, "notes_on_the_results": {"notes": ["The supercell has 168 atoms, and its images lie 11.4 Å apart. In that cell, at one mean-value k-point, away from Γ, VASP relaxed four starting distortions with PBEsol, in which none bound the electron, and then the likeliest of them with r²SCAN. In r²SCAN, at that k-point, the undistorted cell's lowest empty orbital is 96% on Nb, counting only what lies within spheres about the atoms, which would miss much of it if it is s-like.", "No self-trapped electron was found. From the likeliest starting structure it spread too far to count as localised in both functionals, even when the forces that it exerts on the atoms were artificially increased. So the trapping energy is given as 0. A large polaron, wider than the cell, isn't ruled out.", "A starting distortion around a single atom was calculated for Nb, and for no other element. A lower state may have been missed, since the starting structures covered three of the 16 sites of Nb.", "Another form of this crystal is 4 meV per atom lower, so this one may be unstable to a distortion that this supercell can't hold."]}, "run_times": {"this_property": ["Our DFT code, r²SCAN single point, 2 runs (56 atoms): 33 s (16 k-points) and 87 s (56 k-points) on 16 vCPUs (Intel Xeon).", "Our DFT code, r²SCAN DFPT Γ-point phonons, permittivity and Born charges with their ground state (56 atoms, 24 k-points, further k-points of its own for the field's response): 20 min on 16 vCPUs (AMD EPYC).", "pydefect, finite-size charge corrections, 5 runs: 3 to 5 s each on 4 vCPUs, summing to 20 s."]}}